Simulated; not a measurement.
{"film": "amorphous InGaZnO₄", "defect": "two H in an oxygen vacancy", "series": "Pairs of H in oxygen vacancies in amorphous InGaZnO₄, from site to site", "method": "Plane-wave PAW DFT in our DFT code, at the one k-point (¼, ¼, ¼) and at the film's own fixed lattice. r²SCAN found the structures, with the middle of a smooth cutoff at 330 eV in the searches and then at 540 eV. HSE06, DD-PBE0 and HISS are single points at those structures, at 510 eV. DD-PBE0 has 1/ε∞ = 0.276 of exact exchange, by the film's calculated ε∞, and HISS is a double range-separated hybrid. An even number of electrons was relaxed without spin, and then tested for a lower magnetic state in r²SCAN, but in the hybrids only at saddles with a narrow gap. \"HSE06, relaxed\" is no single point, but has each structure converged again in HSE06. At each charge DFT relaxed starting structures about the site, and for a full shell that stayed there a learned potential proposed more. The lowest form at the site was taken, which needn't be the lowest in the cell. Where hops were searched, it then settled, step by step, into any lower minimum that it reaches with its electrons kept, either over less than 0.2 eV or, if that minimum is no hop away, by a way no higher than its lowest hop. Values are for the settled form unless they say otherwise. At charge 0 only forms with both H on metals were searched, and others may lie lower. At +2, which was searched less widely, the pair is H₂, or one H on metal with a hydroxyl near it. A formation energy has the Fermi level at the conduction edge, counts O from ½O₂ and H from ½H₂ at rest, and has Kumagai and Oba's correction for a charge's images. A level (q/q′) is the Fermi level at which those charges tie. Levels are counted from the same method's conduction edge in the perfect cell, with its atoms at rest, so a negative one is in the gap and a positive one in the band. That edge is at Γ, from a 2×2×2 mesh. Electrons that spread over more than a quarter of the atoms are the band's, and give no value. Atoms' shares and charges, lengths and harmonic wavenumbers are r²SCAN's. A free energy adds the ideal gas and three modes for each atom that comes or goes, and no other change in the film's vibrations or edges. To see whether the glass itself had relaxed, each full shell's form was undone, with any missing O put back in the best of up to 25 holes. A form one hop away wasn't, and may include such a gain. It's the end of one of the lowest few hops, and others may end lower. In, Ga and Zn count as bonded to O within 2.65, 2.35 and 2.5 Å, and to H within 2.45, 2.2 and 2.25. A bond to O is broken or made if it passes that by 0.15 Å on both sides. Coordinates are in Å from the O, the vacant site, the H or the middle of two H.", "film's_making": "The film is modelled by 8 cubic, periodic and stoichiometric cells of 168 atoms, with no surface and no hydrogen of their own. A learned potential cooled each from a melt, at 10 K/ps from 1,900 to 700 K, at no pressure. r²SCAN relaxed the cells to zero pressure, though a cube keeps a shear stress of about 1 GPa, and aged them: it put a vacancy (neutral, and +2) or a proton at each O, or a hydride beside each metal atom, relaxed, undid that and relaxed again, and kept any form that was over 0.04 eV lower with no O–O or metal–metal bond. A wider search can still find lower ones. A sputtered or ALD film isn't made so, and its structure may differ.", "known_errors": "At 34 sites r²SCAN's search was repeated with twice the effort and another seed. Of their 60 forms, 49 kept their energy within 0.05 eV. Seven came out lower, by up to 0.4 eV (about 30% of r²SCAN's gap), and four higher, by up to 0.75. Forms in five compositions were relaxed again in cells eight times as large, in r²SCAN at the lower cutoff and with no new search. Some bare vacancies then gave their electrons to the band, and fell by 0.4 to 1.5 eV (30% of r²SCAN's gap or more), so the small cell can hold forms that a film wouldn't. They were all three neutral ones whose filled level lay within 0.3 eV of the conduction edge, three of 13 from there to 0.7, and seven of nine at +1 within 0.6, but none of 13 deeper forms. With electrons kept at the defect, 39 levels moved by 0.05 eV (root mean square; 4% of that gap), and 81 formation energies by 0.06, but 20 others, in which more than five atoms move over 0.5 Å, by 0.18 (15%). At the same structures, 16 r²SCAN levels differed in VASP by 0.04 eV, and 40 formation energies by 0.07 (root mean squares; 3 and 5% of the gap). From each method's conduction edge, 29 levels lay on average 0.57 eV higher in r²SCAN than in the RPA with G₀W₀'s edge, and 0.40 higher in HSE06 (19 and 14% of G₀W₀'s gap). DD-PBE0's and HISS's differed from the RPA's by 2 and 5% of it (root mean squares), though their gaps are 17% wider.", "lab_check": "We found no measured thermodynamic level or formation energy of this defect in an amorphous film, so those and their trends with composition are unchecked. HSE06's gap of amorphous InGaZnO₄ is 21% under measured ones, and DD-PBE0's and HISS's are 8 to 9% over.", "cell": {"atoms": "In24 Ga24 Zn24 O96", "side_Å": 12.92, "film's_density_g/cm³": 5.84}, "site": "cell 8, site 155 (In3Zn), an O that was chosen at random, apart from its cell's others", "that_O_in_the_perfect_film": {"its_metals_(and_how_many_O_each_has)": "In at 2.06 Å (4 O), Zn at 2.16 Å (5 O), In at 2.21 Å (6 O), In at 2.24 Å (6 O)", "Bader_charge_e": -1.27, "electron's_potential_energy_over_the_mean_at_O_eV": 0.2}, "cell's_gap_eV": {"r²SCAN": 1.45, "HSE06": 2.57, "DD-PBE0": 3.51, "HISS": 3.45, "HSE06, relaxed": 2.63}, "calculated_static_permittivity_in_the_correction": 13.1, "charges": [{"charge": "+2", "starting_structures": "31, of which 3 went to another place or bonding", "hydrogen_is": "one H on metal and a hydroxyl", "hydrogen": [{"nearest_O_Å": 2.759, "its_metals": "In at 1.79 Å (5 O), In at 2.18 Å (5 O)", "other_H_Å": 3.755, "Bader_charge_e": -0.44}, {"nearest_O_Å": 0.969, "next_O_Å": 2.27, "between_those_O_Å": 3.17, "nearest_O's_metals": "Ga at 1.94 Å (5 O), Zn at 2.25 Å (5 O), In at 2.39 Å (5 O)", "other_H_Å": 3.755, "Bader_charge_e": 0.58}], "from_the_chosen_site_Å": 2.35, "film's_change": {"furthest_move": "Zn by 0.28 Å"}, "atoms_within_3.5_Å_xyz": "O 1.02 0.15 -0.40; In -0.76 -0.98 0.72; H -1.79 0.43 0.36; H 1.79 -0.43 -0.36; Ga 0.66 1.06 -2.08; Zn 1.22 2.13 0.67; O -0.61 -2.17 -1.20; O 0.57 -2.07 1.72; O 0.47 2.62 -1.00; O -1.14 0.88 -2.53; O -1.12 -0.04 3.03; O 0.00 2.42 2.17; In -2.85 1.30 -1.34", "H's_wavenumbers_cm⁻¹": [3678, 1546, 855, 748, 650, 617], "formation_energy_eV": {"r²SCAN": 2.59, "HSE06": 2.8, "DD-PBE0": 3.61, "HISS": 3.68, "HSE06, relaxed": 2.84}, "of_which_the_images'_correction_in_r²SCAN_eV": 0.45, "to_add_for_a_free_energy_eV": {"for its O, against 0.2 bar of O₂": {"100 °C": -0.39}, "for its H, against 0.05 bar of H₂": {"100 °C": 0.73}, "note": "Those two gases can't be in equilibrium together. In H₂, water sets a far lower potential for O, which wasn't calculated."}}, {"charge": "+1", "starting_structures": "2, of which 1 trapped their charge elsewhere in the film and 1 gave electrons to the conduction band", "no_form": "r²SCAN found none here, and the hybrids weren't tried."}, {"charge": "0", "starting_structures": "39", "hydrogen_is": "two H on metals", "hydrogen": [{"nearest_O_Å": 2.755, "its_metals": "Zn at 1.66 Å (3 O), In at 1.95 Å (4 O)", "other_H_Å": 2.546, "Bader_charge_e": -0.45}, {"nearest_O_Å": 2.659, "its_metals": "In at 1.78 Å (3 O), In at 2.14 Å (5 O)", "other_H_Å": 2.546, "Bader_charge_e": -0.44}], "from_the_chosen_site_Å": 0.95, "film's_change": {"furthest_move": "O by 1.77 Å", "move_over_0.5_Å": "4 O and 1 Zn", "bonds_broken": "2 In–O and 2 Zn–O", "bonds_made": "1 In–O and 2 Zn–O"}, "atoms_within_3.5_Å_xyz": "H -0.09 -0.42 1.20; H 0.09 0.42 -1.20; In 1.42 -0.75 -1.07; Zn -1.04 0.92 1.43; O -0.98 -2.17 -1.02; In -2.41 -0.62 -0.78; O 1.70 1.90 0.68; O 2.38 -1.85 0.32; O -2.81 -0.02 1.17; O -1.49 2.68 0.76; In 0.36 -1.46 2.79; Zn 0.31 3.22 0.22; In -0.92 1.39 -2.82; O -1.67 -0.61 -2.90; O -2.70 1.46 -1.66", "H's_wavenumbers_cm⁻¹": [1542, 1415, 1072, 742, 659, 634], "formation_energy_eV": {"r²SCAN": 3.81, "HSE06": 3.67, "DD-PBE0": 3.68, "HISS": 3.91, "HSE06, relaxed": 3.66}, "a_lower_form_one_hop_away": {"hop": "from two H on metals to one H on metal and a hydroxyl", "barrier_in_r²SCAN_eV": 1.74, "formation_energy_eV": {"r²SCAN": 3.66, "HSE06": 3.46, "DD-PBE0": 3.49, "HISS": 3.81, "HSE06, relaxed": 3.45}}, "to_add_for_a_free_energy_eV": {"for its O, against 0.2 bar of O₂": {"100 °C": -0.39}, "for its H, against 0.05 bar of H₂": {"100 °C": 0.61}, "note": "Those two gases can't be in equilibrium together. In H₂, water sets a far lower potential for O, which wasn't calculated."}}], "level_(+2/0)_from_the_conduction_edge_eV": {"r²SCAN": 0.61, "HSE06": 0.44, "DD-PBE0": 0.04, "HISS": 0.11, "HSE06, relaxed": 0.41}, "that_level_with_the_lower_forms_one_hop_away_eV": {"r²SCAN": 0.53, "HSE06": 0.33, "DD-PBE0": -0.06, "HISS": 0.06, "HSE06, relaxed": 0.31}, "stable_charge_at_the_conduction_edge,_before_any_hop": {"r²SCAN": "+2", "HSE06": "+2", "DD-PBE0": "+2", "HISS": "+2", "HSE06, relaxed": "+2"}, "those_methods_agree_on_it": true, "formation_energy_of_this_site's_vacancy_with_no_H,_before_any_settling_elsewhere,_by_charge_eV": {"+2": {"r²SCAN": 3.88, "HSE06": 4.16, "DD-PBE0": 5.03, "HISS": 5.28, "HSE06, relaxed": 4.21}, "0": {"r²SCAN": 3.43, "HSE06": 3.13, "DD-PBE0": 3.19, "HISS": 3.52, "HSE06, relaxed": 3.12}}, "energy_of_filling_it_from_H₂,_for_each_H,_with_electrons_at_the_conduction_edge_eV": {"from charge 0 to 0": {"r²SCAN": 0.19, "HSE06": 0.27, "DD-PBE0": 0.25, "HISS": 0.19, "HSE06, relaxed": 0.27}, "from charge +2 to 0": {"r²SCAN": -0.04, "HSE06": -0.24, "DD-PBE0": -0.67, "HISS": -0.69, "HSE06, relaxed": -0.27}}, "notes": ["At charge 0, the film doesn't go back once the defect is undone, but in r²SCAN stays 0.27 eV over where it began.", "In DD-PBE0, the other charge is the stable one after that hop."], "note_on_the_runs": "A run of rough relaxations has up to four, with the time of all and the steps of the longest.", "run_times": ["rough r²SCAN relaxations of a search, in our DFT code, 29 runs (168 to 169 atoms): 45 to 789 s each on 8 vCPUs (AMD EPYC).", "relaxations with a learned potential, and not DFT, 2 runs (169 atoms): 5 to 7 s each on one shared H100.", "r²SCAN relaxation and single point, in our DFT code, 3 runs (168 to 169 atoms): 170 to 259 s each on 8 vCPUs (AMD EPYC).", "single points in HSE06, DD-PBE0, HISS, with the search for lower states, in our DFT code, 3 runs (168 to 169 atoms): 54 to 58 s each on one H200.", "HSE06 relaxation and single point, in our DFT code, 3 runs (168 to 169 atoms): 21 to 29 s each on one H200.", "r²SCAN force constants by finite differences, in our DFT code, 3 runs (168 to 169 atoms): 275 to 634 s each on 8 vCPUs (AMD EPYC).", "the molecule O₂ in each method, in our DFT code (2 atoms): 231 s on 8 vCPUs (AMD EPYC).", "the molecule H₂ in each method, in our DFT code (2 atoms): 114 s on 8 vCPUs (AMD EPYC).", "r²SCAN relaxation and single point, in our DFT code (168 atoms): 18 s on one H100.", "single points in r²SCAN, HSE06, DD-PBE0, HISS, with the search for lower states, in our DFT code (168 atoms): 133 s on one H100.", "single points in HSE06, with the search for lower states, in our DFT code (168 atoms): 36 s on one H200."]}